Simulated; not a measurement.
{"step": "Ta(CH3)2* → Ta(CH3)* + CH3*", "face": "ε-TaN(10-11)", "about": "Part of a network of reactions for the thermal atomic layer deposition of TaN on itself. The slab was cut from the crystal at rev-vdW-DF2's lattice (a = 5.210, c = 2.913 Å), and is 9.2 Å thick, with its lowest 58% of atoms held and N outermost. In rev-vdW-DF2 it had the lowest surface energy of 12 endings with the film's own formula, of 4 low-index faces that aren't polar, each in its smallest cell. In rev-vdW-DF2's tests of this slab with Cl, CO and an adatom, a finer k-mesh than the energies' moved an energy of adsorption by up to 0.02 eV (0.7%), a wider cell (where the site was the same) by 0.006 eV (0.3%), and more held layers by 0.03 eV (1.1%), where the percentages are of those energies' mean size. Vibrations are taken on a rigid slab, so by the reduced mass the stretch of a bond to one of its N, other than H's, can be a quarter or more too low. The film is taken to be this form of the crystal, though it may grow in another, or be amorphous.", "method": "Plane-wave PAW DFT in our DFT code. rev-vdW-DF2 made the structures and vibrations, from starts that learned potentials proposed, and r²SCAN+rVV10, optB88-vdW and RPBE are single points on those structures. optB88-vdW is close kin to rev-vdW-DF2, so their agreement shows little, and RPBE has no dispersion, so it binds large fragments too weakly. A star marks what is adsorbed. Each fragment is alone in its cell on a clean face, where a film that grows is crowded and rough. Energies are electronic, with no zero-point energy unless they say so. The slab is Ta48N48, with its lowest 56 atoms held, in a cell of 1.12 nm² by 25 Å, with a dipole correction. Its k-mesh is 2×2 shifted for structures and 3×3 shifted for energies, which are extrapolated from a Gaussian smearing of 0.2 eV. Each energy had a search for lower electronic states. rev-vdW-DF2's also tested for a magnet, and the other methods have spin only where it found one. Wavenumbers are with the slab held still, so by the reduced mass the stretch of a bond to one of its atoms is too low, by up to about half where that atom is much the lighter. Reactants and products are each at their lowest found, and apart, from runs that aren't among those timed here. Atoms count as bonded within 1.22 times the sum of their covalent radii plus 0.1 Å, and hollows of different stacking aren't told apart.", "search": "The learned potential PET-MAD began 18 scans and 40 guesses with the bonds half made, and refined the lowest, which it also tried at 24 other places. Another learned potential climbed from 32 copies of the lowest tops. DFT tried 3 of the lowest paths, and a lower one may exist. Moves between sites and conformers are taken to be faster than the step. One calculator jumped between all these structures, which is the likely cause of any warning on its trajectory's energy.", "known_errors": ["Against 15 barriers of small molecules on Ru, Rh, Ir and NiAl, derived from measurements (three are those of functionals that match molecular beams, one of them RPBE), the mean absolute error was 0.41 eV (46% of the mean size) in rev-vdW-DF2, 0.50 (55%) in r²SCAN+rVV10, 0.35 (39%) in optB88-vdW and 0.16 (18%) in RPBE. On average rev-vdW-DF2 put the 7 from the gas 0.56 eV (77%) too low, the 5 splittings on the surface 0.29 eV (31%) too low and the 3 recombinations 0.28 eV (22%) too high. In rev-vdW-DF2, 29 differences between them of over 0.2 eV (0.87 on average) were 58% off, and 86% had the right sign. So rev-vdW-DF2 missed our pass mark (0.2 eV and 25%, with differences under 50% off and 85% right in sign). RPBE met it. Trends between faces are barely tested. No measured case had a halogen, a precursor or a large ligand, or was on Mo or a silicide.", "In all 26 whole reactions that were checked against tabulated enthalpies (of metal halides, carbonyls and RuO₄), all four methods put the way from the gaseous precursor to the film too far uphill, by a mean 1.6 to 1.9 eV a molecule (47% to 57% of the mean size). Their spread doesn't show this error, and how it's shared among the steps is unknown.", "A random 162 steps were searched again on PET-MAD alone, about three times as hard and from another seed. In rev-vdW-DF2 its top was over 0.1 eV lower (about 14% of a typical barrier) in 24, and that much higher in 11. Only 10 of the lower ones were converged saddles that lead to the products, and those were at most 0.5 eV lower.", "As a test of the program alone, VASP made r²SCAN+rVV10 single points on the same structures for 1099 steps of smaller fragments without spin. Its barriers differed from our DFT code's by a mean 0.004 eV (0.6% of their mean size), and by at most 0.03."], "outcome": "The top is a saddle that was converged on DFT's forces, with a negative curvature along its mode. DFT relaxations from its two sides gave the structures before and after it. Those could stop at 0.05 eV/Å, so either may be a shelf and no true minimum.", "top_above_the_reactants_eV": {"rev-vdW-DF2": 0.72, "r²SCAN+rVV10": 0.71, "optB88-vdW": 0.7, "RPBE": 0.77, "range": "0.07 eV, 10% of their mean size (0.02 eV without RPBE)"}, "reaction_energy_eV": {"rev-vdW-DF2": 0.16, "r²SCAN+rVV10": 0.13, "optB88-vdW": 0.09, "RPBE": 0.04, "range": "0.12 eV, 114% of their mean size (0.07 eV without RPBE)", "signs": "agree"}, "rates": {"about": "By transition-state theory, at kT/h over the highest in free energy of the top and the two sides, with no tunnelling, diffusion or count of equivalent paths. Where two fragments meet, a constant is per site, and is to be multiplied by both coverages. The adsorbate's atoms vibrate harmonically on a rigid slab, with imaginary modes and those under 50 cm⁻¹ raised to that, which understates the entropy of what is loosely bound.", "°C": [200, 300, 400], "forward": {"rev-vdW-DF2_zero_point_change_to_the_top_eV": -0.07, "rev-vdW-DF2_prefactor_over_the_top_at_300_°C_per_s": "1.9e+13", "log10_rate_constant_per_s": {"rev-vdW-DF2": [6.4, 7.6, 8.5], "r²SCAN+rVV10": [6.5, 7.7, 8.6], "optB88-vdW": [6.6, 7.8, 8.7], "RPBE": [5.8, 7.1, 8.1], "range": [0.8, 0.7, 0.6], "range_without_RPBE": [0.2, 0.2, 0.2]}}, "backward": {"rev-vdW-DF2_zero_point_change_to_the_top_eV": -0.03, "rev-vdW-DF2_prefactor_over_the_top_at_300_°C_per_s": "1.4e+12", "log10_rate_constant_per_s": {"rev-vdW-DF2": [6.5, 7.5, 8.2], "r²SCAN+rVV10": [6.3, 7.3, 8.0], "optB88-vdW": [6.0, 7.0, 7.8], "RPBE": [4.6, 5.9, 6.9], "range": [1.9, 1.6, 1.3], "range_without_RPBE": [0.5, 0.5, 0.4]}}}, "in_rev-vdW-DF2": {"apart": {"Ta(CH3)2*": "Ta to 2 N and 4 Ta; C to 1 Ta; H to 1 Ta", "Ta(CH3)*": "Ta to 2 N and 4 Ta", "CH3*": "C to 1 Ta"}, "along_the_path": {"before": {"eV_against_the_top_on_the_structures_mesh": -0.45, "parting_Ta1–C2_Å": 2.22, "bonded": "Ta to 2 N and 4 Ta; C to 1 Ta"}, "top": {"eV_against_the_top_on_the_structures_mesh": 0.0, "parting_Ta1–C2_Å": 2.88, "bonded": "Ta to 2 N and 4 Ta; C to 1 Ta"}, "after": {"eV_against_the_top_on_the_structures_mesh": -0.58, "parting_Ta1–C2_Å": 4.42, "bonded": "Ta to 2 N and 4 Ta; C to 2 Ta"}}, "at_the_top": {"bonds_to_the_slab_Å": {"Ta1–N(s)": [2.0, 2.06], "Ta1–Ta(s)": [2.81, 2.92, 3.11, 3.3], "C2–Ta(s)": [2.27]}, "own_bonds_Å": {"C2–H3": 1.12, "C2–H4": 1.13, "C2–H5": 1.1, "Ta1–C6": 2.17, "C6–H7": 1.1, "C6–H8": 1.11, "C6–H9": 1.1}, "bader_charge_e": 0.32, "bader_charges_e": {"Ta1": 1.41, "C2": -0.53, "H3": -0.02, "H4": -0.04, "H5": 0.03, "C6": -0.52, "H7": 0.01, "H8": -0.01, "H9": 0.0}, "work_function_eV": {"clean": 4.28, "with_it": 4.26}, "d_band_centre_of_the_bonded_atoms_when_clean_eV": 0.95, "largest_move_of_a_slab_atom_Å": 0.21, "wavenumbers_cm-1": "21i 2 47 111 123 141 174 182 322 358 375 403 449 537 572 1130 1159 1302 1352 1367 1372 2576 2737 2855 2946 3003 3005", "structure_Å": "Ta1 0.00 0.00 0.99; C2 1.20 2.61 1.28; H3 2.16 3.18 1.27; H4 1.64 1.62 1.62; H5 0.56 3.00 2.09; C6 -0.24 0.25 3.13; H7 0.53 0.81 3.69; H8 -0.22 -0.80 3.50; H9 -1.23 0.67 3.41; Ta(s) -1.66 0.20 -1.28; Ta(s) 0.24 2.78 -0.77; Ta(s) 0.32 -2.49 -0.86; N(s) 0.44 0.74 -0.89; Ta(s) 2.51 0.04 -0.51; N(s) -1.19 -1.38 0.18"}}, "run_times": ["a search for a fragment's poses with the learned potential PET-MAD (105 atoms): 620 s on 16 vCPUs (AMD EPYC).", "a search for a step's saddles with the learned potential PET-MAD (105 atoms): 3,369 s on 16 vCPUs (Intel Xeon).", "rev-vdW-DF2 search for a saddle and its ends in our DFT code, with the learned potential PET-MAD choosing the steps, 2 runs (105 atoms): 815 to 2,111 s each on 16 vCPUs (AMD EPYC).", "rev-vdW-DF2 relaxation of a slab in our DFT code (96 atoms): 72 s on 16 vCPUs (AMD EPYC).", "rev-vdW-DF2 single point on a slab in our DFT code, with a search for lower electronic states, 3 runs (96 to 105 atoms): 51 to 1,028 s each on 16 vCPUs (AMD EPYC, Intel Xeon).", "r²SCAN+rVV10 single point on a slab in our DFT code, with a search for lower electronic states, 2 runs (96 to 105 atoms): 514 to 552 s each on 16 vCPUs (Intel Xeon).", "optB88-vdW single point on a slab in our DFT code, with a search for lower electronic states, 2 runs (96 to 105 atoms): 78 to 104 s each on 16 vCPUs (AMD EPYC, Intel Xeon).", "RPBE single point on a slab in our DFT code, with a search for lower electronic states, 2 runs (96 to 105 atoms): 153 to 180 s each on 16 vCPUs (Intel Xeon).", "searches for saddles and their ends with a learned potential, and not DFT (105 atoms): 53 s on one shared H100.", "rev-vdW-DF2 force constants of an adsorbate by finite differences in our DFT code, 2 runs (105 atoms): 1,450 to 1,825 s each on 16 vCPUs (Intel Xeon)."]}